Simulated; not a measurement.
{"formula": "SrWO4", "space_group": "I4_1/a", "property": "the formation energy and the cohesive energy", "method": {"name": "the RPA on formation and cohesion, starting from the crystal as relaxed in r²SCAN", "program": "VASP 6.6.1", "as_run": ["VASP calculated the energy by the RPA, with exact exchange, on r²SCAN's orbitals, for the structure that r²SCAN relaxed, and moved no atom."], "by_quantity": ["formation energy, cohesive energy: RPA"], "in_general": "Exact exchange plus correlation in the random-phase approximation (RPA), on r²SCAN's orbitals, for the relaxed crystal, its elements and most free atoms, without vibrations. It takes metals and magnets. In our tests it missed 41 measured formation enthalpies by 0.05 eV per atom on average, and r²SCAN by 0.07. Twelve light insulators' cohesive energies were 0.1 to 0.4 eV per atom below the measurements in Goldzak et al. (2022). VASP gives the exchange and correlation energies. In a second check, our DFT code repeats them for the crystal and most elements, but no free atom. Our own scripts combine and extrapolate runs with several cutoffs, k-meshes, boxes and frozen cores.", "caveats": ["The error is judged from the changes with the k-mesh and from tests against a second program. The cohesive energy's error also has an allowance for the free atoms, which is largest, and partly a guess, for an open d shell. Both errors leave out the RPA's own error.", "The RPA's orbitals, r²SCAN's and not PBEsol's, were chosen here partly because they matched measured energies and volumes slightly better, in tests that may have included this crystal."]}, "notes": ["VASP calculated the energy by the RPA, with exact exchange, on r²SCAN's orbitals, for the structure that r²SCAN relaxed, and moved no atom.", "The error is judged from the changes with the k-mesh and from tests against a second program. The cohesive energy's error also has an allowance for the free atoms, which is largest, and partly a guess, for an open d shell. Both errors leave out the RPA's own error. The calculations went as far as 27 k-points for SrWO₄."], "structure": {"origin_choice": 2, "cell": {"a": 5.431, "c": 11.93}, "sites": [["Sr", "4a", 0, 0.25, 0.125], ["W", "4b", 0, 0.25, 0.625], ["O", "16f", 0.1411, 0.015, 0.7076]], "relaxed_in": "r²SCAN", "starting_structure": "a calculated one from the Materials Project"}, "values": {"formation_energy_by_the_RPA_in_eV_per_atom": -2.81, "cohesive_energy_by_the_RPA_in_eV_per_atom": 6.11}, "notes_on_the_results": {"notes": ["Formation energy by the RPA: −2.81 ± 0.03 eV per atom, from fcc Sr (space group Fm-3m), bcc W (space group Im-3m) and O₂ molecules, whose energies were found beforehand. Solid Sr and W are as r²SCAN+rVV10 relaxed them.", "r²SCAN itself gives a formation energy of −2.890 eV per atom.", "Cohesive energy by the RPA: 6.11 ± 0.05 eV per atom, from free atoms, without zero-point motion. For comparison, it gives 1.53 for fcc Sr, 8.43 for bcc W and 2.46 for O₂ molecules, in eV per atom.", "r²SCAN itself gives a cohesive energy of 6.41 eV per atom. On the same structure as the RPA, exact exchange alone gives 3.4 eV per atom. All of these leave out spin–orbit coupling, which lowers a free atom of W, whose shell is open. That alone would make a measured cohesive energy lower, by up to about 0.06 eV per atom."], "on_the_method": {"uncertainty_of_the_calculation": {"formation energy": "0.03 eV per atom", "cohesive energy": "0.05 eV per atom"}}}, "run_times": {"this_calculation": ["Choice of k-meshes: 1 s on 4 vCPUs (AMD EPYC).", "VASP, r²SCAN ground state, 4 runs (12 atoms): from 28 s (4 k-points) to 87 s (6×6×6 k-mesh) on 16 vCPUs (AMD EPYC), summing to 2.9 min.", "VASP, RPA@r²SCAN total energy with its ground state (12 atoms, 4 k-points, 540 eV cutoff, all bands, 360 eV response cutoff): 32 min on 32 vCPUs (AMD EPYC).", "VASP, RPA@r²SCAN total energy at reduced cutoffs with its ground state (12 atoms, 4 k-points, 400 eV cutoff, bands to 220 eV, 150 eV response cutoff): 1.7 min on 16 vCPUs (AMD EPYC).", "VASP, RPA@r²SCAN total energy at reduced cutoffs with its ground state, 2 runs (12 atoms, 400 eV cutoff, bands to 220 eV, 150 eV response cutoff): 5.5 min (16 k-points) and 13 min (3×3×3 k-mesh) on 32 vCPUs (AMD EPYC).", "Together these used 28 vCPU-hours."]}}